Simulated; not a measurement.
{"formula": "BiSe2", "space_group": "C2/m", "property": "point defect", "of": {"defect": "Se vacancy", "site": ["Se", "4i", 0.4181, 0, 0.0426]}, "method": {"name": "DD-RSH-CAM supercell at one k-point, with the atoms held where r²SCAN+rVV10 left them after a search in PBEsol, and corrected for its size", "program": "VASP 6.6.1, with our DFT code for the band gap and the permittivities, and pydefect 0.10.1 for the correction", "known_error": "Seven anion vacancies' levels were 0.2 eV from measured ones on average."}, "notes": ["Charges from +2 to −2 were calculated, in a supercell of 48 atoms whose images lie 10.9 Å apart. There, at one mean-value k-point, away from Γ, VASP relaxed eight defect structures with PBEsol, and then, with r²SCAN+rVV10, the best at each charge that the defect held. A relaxation stops, often at its first step in the second functional, once it is predicted to gain under 4 meV more in the first or 8 meV in the second, and that gain is counted. One that runs out of steps may have up to 50 meV left. The size correction (after Kumagai and Oba) uses a static permittivity of 16 to 101 by axis, from our DFT code's perturbation theory with r²SCAN. That functional gives this crystal a direct gap of only 0.54 eV, so the permittivity is a rough one, from a coarse k-mesh that avoids the points of high symmetry. Of two sites it is on the one that is lowest at a charge of 0, by 0.54 eV in PBEsol. Its other charges were started only there, and on another site its levels may differ.", "The remaining notes are on the crystal's structure and ground state.", "A crystal with this formula and space group has been made, but this one began from another, predicted structure, and needn't have the same arrangement of atoms.", "The ground state's two gaps alone don't show whether spin–orbit coupling has inverted the bands.", "Without spin–orbit coupling, the gap in r²SCAN+rVV10 of a compound of Pb, Bi or Po can be far wider than the real one, as it is in PbTe and Bi₂Te₃.", "With spin–orbit coupling a gap in r²SCAN+rVV10 is usually too narrow, unless the bands are inverted, so it needn't be nearer the real one than the gap without."], "caution": "Some of these results are doubtful; see the notes after them.", "structure": {"cell": {"a": 10.944, "b": 4.174, "c": 9.276, "beta": 127.7}, "sites": [["Bi", "4i", 0.0419, 0, 0.3251], ["Se", "4i", 0.3126, 0, 0.3795], ["Se", "4i", 0.4181, 0, 0.0426]], "relaxed_in": "r²SCAN+rVV10", "starting_structure": "a calculated one from the Alexandria database"}, "values": {"host_band_gap_eV": 0.68, "stable_charges": [0], "transition_levels": []}, "ground_state": {"method": "r²SCAN+rVV10", "program": "our DFT code", "energy_above_hull_meV_per_atom": 41, "magnetic_order": "none"}, "notes_on_the_results": {"notes": ["Those differ slightly, which adds to the error of any difference between the runs, and can by itself fail a check.", "VASP then ran DD-RSH-CAM on one of the defect's structures and on the perfect cell, with the atoms held. Those are the states that were stable in r²SCAN or might become so, and the hybrid hasn't tested any other charge. The valence-band top is the perfect cell's highest level, moved by r²SCAN's step from its k-point to the true top, and the gap of 0.7 eV is DD-RSH-CAM's by our DFT code. These values leave out spin–orbit coupling, which narrows the ground state's gap by 0.36 eV. DD-RSH-CAM's share of exact exchange falls from 100% at short range to 6% at long range, which is the inverse of the crystal's electronic permittivity, and is half way between at 0.4 Å.", "The defect is neutral at every Fermi level, with no level found in the gap. No positive state was found to be stable in the gap. No negative state was found to be stable in the gap.", "Counting from the valence-band top, the study from r²SCAN+rVV10's energies, in HSE06's gap of 0.8 eV, has no level in the gap.", "At a charge of 0, its nearest Se (at first 2.36 Å away) moves about 0.25 Å inwards.", "The remaining notes are on the crystal's structure and ground state.", "Another structure of this formula, one from the Materials Project in space group C2/m too but with its atoms arranged differently, lies 26 meV per atom below the crystal."]}, "run_times": {"this_property": ["Our DFT code, r²SCAN DFPT permittivity and Born charges with their ground state (6 atoms, 240 k-points, further k-points of its own for the field's response): 63 s on 16 vCPUs (AMD EPYC).", "Our DFT code, RPA@r²SCAN dielectric matrix at one q-point with its ground state (6 atoms, 3 k-points, 699 empty bands, 150 eV screening cutoff): 11 s on 16 vCPUs (Intel Xeon).", "Our DFT code, DD-RSH-CAM single point (6 atoms, 108 k-points): 82 s on 16 vCPUs (Intel Xeon).", "Our DFT code, DD-RSH-CAM's screened stand-in single point with band energies (6 atoms, 108 k-points, bands at 9 k-points): 2.5 min on 16 vCPUs (Intel Xeon).", "Our DFT code, r²SCAN single point, 2 runs (6 atoms): 7 s (72 k-points) and 15 s (240 k-points) on 4 vCPUs (AMD EPYC).", "Our DFT code, r²SCAN single point with band energies (6 atoms, 160 k-points, bands at 226 k-points): 12 s on 16 vCPUs (AMD EPYC).", "Our DFT code, r²SCAN single point with band energies, 2 runs (6 atoms, 160 k-points): 14 s (bands at 60 k-points) and 18 s (bands at 101 k-points) on 4 vCPUs (AMD EPYC).", "Our DFT code, HSE06 single point with band energies (6 atoms, 108 k-points, bands at 9 k-points): 2.4 min on 16 vCPUs (Intel Xeon).", "Our DFT code, r²SCAN single point with band energies (6 atoms, 135 k-points, bands at 4 k-points): 14 s on 4 vCPUs (Intel Xeon).", "Our DFT code, r²SCAN DFPT permittivity and Born charges with their ground state (6 atoms, 60 k-points): 2.0 min on 16 vCPUs (Intel Xeon).", "Our DFT code, r²SCAN DFPT Γ-point phonons with their ground state (6 atoms, 60 k-points): 3.4 min on 16 vCPUs (Intel Xeon).", "pydefect, finite-size charge corrections, 6 runs: 2 to 3 s each on 4 vCPUs (AMD EPYC), summing to 15 s.", "Its runs, timed or not, include those on the perfect crystal, and the semilocal search for the defect's structures."]}}